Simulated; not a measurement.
{"material": "amorphous SiO₂/largely crystalline HfO₂ with an oxide layer of 50% Bi and 50% Ge", "family": "dipole layers between amorphous silica and largely crystalline hafnia", "design": {"dopant": "Ge", "codopant": "Bi", "share": 50}, "added_cations_1e14_per_cm2": {"Bi": 3.63, "Ge": 3.63}, "method": "Learned potentials made this structure. NEP89 quenched the two films, and PET-MAD relaxed them, and then, with every mass set to 25 u, melted the middle of the stack at 5000 K, held it at 3200 K for 4.5 ps, cooled it to 1400 K in 9 ps and then to 100 K, and relaxed it. r²SCAN at 500 eV (PAW, Γ point, dipole correction) then relaxed it for up to 12 steps, towards 0.12 eV/Å. Atoms tagged 0 stayed where the potentials put them, and those tagged 2 moved as one body. The undoped stacks' and crystalline oxides' values were calculated beforehand in the DFT code, with the same PAW files. A threshold shift is the vacuum step of a blank, which is the same stack with a layer of HfO₂, less this stack's.", "check_against_measurements": "This method missed its check: for six elements, differences between mean shifts were 0.32 V off, where 0.25 was allowed and predicting no change gives 0.44. That supports a large change's direction, and not its size. The other quantities are unchecked. No measured shift was compared for Bi. No measured shift was compared for Ge.", "limits": "There is no silicon channel, gate metal or fixed charge, and the layer was put at the interface by hand. The potentials have no explicit long-range electrostatics. PET-MAD's energies favour large dipoles more than r²SCAN's do, so it probably exaggerates differences between layers. The slab's free faces can set its gap. The melt's height is fixed by an assumed volume for each oxide, which the added thickness mostly repeats.", "note": "This is one small glass. Its step scatters from glass to glass by 0.6 to 1.2 V, depending on the layer, so only the mean of many is a prediction. A state's shares are as the DFT code divides it among the atoms, and another division would give other shares.", "zero_of_the_shifts": "The blank only adds HfO₂ to HfO₂, which should shift nothing, yet its vacuum step lies 0.26 ± 0.05 V from that of the stack with no layer, for an unknown cause. So the zero of these shifts is unsure by about that much, and those from the blank were mostly more negative than the measured ones.", "threshold_shift_of_all_cells_V": {"mean": -0.493, "standard_error": 0.067, "cells": 128, "mean_from_the_stack_with_no_layer": -0.228}, "r2SCAN": {"vacuum_step_hafnia_less_silica_eV": -0.987, "slab_gap_eV": 4.098, "highest_filled_state_shares": {"O": 0.91, "Si": 0.0, "Hf": 0.03, "Ge": 0.0, "Bi": 0.05}, "lowest_empty_state_shares": {"O": 0.51, "Si": 0.02, "Hf": 0.13, "Ge": 0.13, "Bi": 0.21}, "threshold_shift_V": -0.602, "largest_force_left_eV_per_angstrom": 0.081, "dopants": {"Bi": {"effective_coordination_number": 3.2, "oxygen_bond_angstrom": 2.15, "share_of_its_oxygens_on_Si": 0.25, "share_of_its_oxygens_on_Hf": 0.67}, "Ge": {"effective_coordination_number": 3.96, "oxygen_bond_angstrom": 1.76, "share_of_its_oxygens_on_Si": 0.21, "share_of_its_oxygens_on_Hf": 0.57}}, "Si_O_Si_bridges": 45, "oxygens_on_one_Si": 6, "O_O_bonds": 0}, "structure_from_the_learned_potentials": {"cell_angstrom": [10.5, 10.5, 29.0], "elements": "O Si O O Si O O O O O O O Si Si O O Si Si O O Si O O O O O O Si Si O Si Si O Si Si Si O Si O O O Si Si O O O O O Si Si O O Si Si O O O O O O Si O O O O Si O O O O Si O O O O Hf O O Hf O O O O O O O Hf O O O O O O Hf O O O O Hf O O O Hf Hf O O Hf Hf O O O O O O O O Hf O Hf O Hf Hf O Hf O Hf O Hf O Hf Hf O Hf O O Hf O Hf Hf O O Hf O Hf Ge O O Ge O Bi O O O O Bi O Ge Bi O O Ge O O O Bi O", "tags": "1110101000100111000001001001111110110001010111110001001000010100101100101222221122111122212121221122121111222111111212221222212121112121222112111111111111111111111111", "positions_angstrom": [[2.49, 5.335, 10.102], [1.964, 8.047, 11.677], [9.797, 2.185, 11.288], [10.174, 3.996, 5.047], [4.442, 2.072, 10.83], [6.128, 1.006, 5.525], [5.41, 1.413, 9.774], [4.032, 7.667, 8.148], [0.287, 7.834, 7.363], [8.171, 8.088, 7.713], [3.617, 0.924, 11.612], [9.475, 1.37, 5.438], [5.433, 10.312, 6.419], [3.629, 4.482, 9.335], [9.784, 8.449, 9.699], [8.936, 10.129, 11.474], [9.619, 8.668, 8.113], [2.504, 10.096, 6.681], [2.319, 4.42, 5.426], [2.261, 8.677, 5.879], [0.765, 8.012, 5.819], [6.936, 6.918, 9.814], [1.303, 0.606, 6.308], [10.314, 9.224, 5.208], [8.752, 7.505, 12.039], [5.412, 8.695, 6.102], [7.575, 3.194, 5.349], [2.339, 5.125, 11.707], [4.22, 9.898, 11.624], [3.436, 3.03, 10.03], [5.765, 6.247, 10.739], [8.513, 1.176, 11.234], [2.693, 1.258, 15.338], [4.936, 7.294, 6.844], [5.284, 4.232, 12.661], [10.224, 3.751, 11.187], [6.409, 2.52, 7.652], [6.594, 1.3, 8.713], [6.242, 6.45, 7.291], [10.273, 4.146, 9.625], [8.523, 5.543, 8.271], [9.586, 8.682, 11.278], [10.264, 0.127, 6.092], [7.9, 1.282, 9.707], [1.167, 4.001, 11.918], [2.997, 9.081, 12.358], [5.028, 5.2, 9.705], [4.903, 7.305, 11.565], [9.132, 2.937, 5.756], [0.816, 5.0, 5.679], [6.099, 10.469, 7.902], [2.185, 8.012, 10.081], [6.217, 2.586, 6.026], [9.75, 4.507, 8.145], [1.88, 6.563, 12.285], [9.269, 3.171, 7.36], [0.504, 5.069, 7.278], [4.152, 6.164, 5.968], [0.719, 6.55, 5.115], [4.364, 9.45, 10.078], [3.755, 4.588, 6.198], [3.696, 4.702, 12.493], [2.544, 9.824, 8.273], [3.454, 4.271, 7.762], [0.532, 8.758, 12.005], [7.463, 6.754, 8.284], [5.374, 2.848, 11.866], [7.665, 1.471, 12.604], [3.888, 0.28, 6.278], [4.923, 3.544, 5.7], [3.302, 8.705, 9.146], [9.679, 10.195, 7.555], [1.514, 3.925, 16.857], [2.688, 2.493, 21.933], [10.462, 2.485, 22.127], [4.092, 7.734, 22.423], [2.72, 0.736, 23.884], [7.972, 0.736, 23.884], [10.475, 4.306, 18.105], [3.822, 7.816, 20.258], [10.456, 5.981, 22.132], [7.966, 4.235, 23.898], [3.575, 4.253, 20.321], [6.136, 2.62, 18.283], [8.566, 9.469, 17.987], [1.129, 4.353, 19.918], [9.339, 4.232, 22.423], [2.716, 4.233, 23.893], [0.281, 0.73, 23.942], [8.987, 4.674, 19.48], [2.679, 5.979, 21.936], [6.206, 5.779, 18.143], [7.929, 5.979, 21.937], [10.242, 7.992, 18.395], [7.939, 2.495, 21.937], [10.462, 9.479, 22.124], [9.09, 0.464, 20.209], [0.736, 9.818, 18.342], [1.43, 2.484, 23.515], [7.969, 7.732, 23.888], [1.275, 7.897, 19.951], [5.527, 7.739, 23.953], [5.041, 7.545, 18.466], [3.353, 9.844, 16.011], [3.414, 2.492, 18.454], [1.55, 9.394, 15.272], [4.092, 4.236, 22.422], [6.681, 2.487, 23.52], [5.208, 9.484, 22.131], [6.022, 8.232, 16.847], [3.96, 0.568, 20.245], [9.086, 7.755, 20.055], [1.382, 0.726, 20.324], [6.145, 4.392, 20.304], [4.295, 8.759, 14.765], [0.277, 7.733, 23.948], [4.877, 4.247, 18.726], [5.532, 0.736, 23.945], [9.344, 7.73, 22.42], [5.525, 4.235, 23.952], [7.723, 9.342, 19.85], [4.098, 0.737, 22.419], [2.717, 7.732, 23.89], [6.676, 5.984, 23.523], [5.213, 2.488, 22.13], [7.407, 5.736, 19.858], [5.205, 5.987, 22.137], [2.534, 9.477, 19.823], [2.686, 9.483, 21.934], [2.241, 6.093, 19.802], [6.942, 9.892, 16.699], [7.442, 9.672, 14.68], [1.428, 9.48, 23.515], [7.935, 6.032, 14.386], [7.938, 9.483, 21.936], [2.157, 2.656, 19.948], [0.274, 4.231, 23.949], [9.349, 0.732, 22.418], [6.679, 9.484, 23.517], [3.504, 9.182, 17.993], [3.656, 6.025, 18.37], [1.425, 5.979, 23.519], [7.31, 1.565, 15.581], [4.926, 1.123, 18.489], [8.068, 0.779, 14.189], [9.772, 0.842, 14.491], [10.423, 6.094, 14.178], [9.313, 6.09, 15.595], [6.5, 7.69, 19.867], [2.89, 3.486, 15.443], [0.718, 6.212, 18.244], [6.329, 5.272, 11.951], [5.596, 4.009, 14.191], [9.134, 4.687, 11.952], [1.208, 0.333, 13.866], [5.085, 0.423, 16.613], [9.083, 6.061, 13.006], [6.68, 3.644, 15.999], [4.6, 3.894, 16.61], [6.262, 10.158, 18.806], [10.493, 0.676, 19.207], [5.589, 9.85, 12.444], [0.277, 2.267, 18.598], [9.202, 4.629, 16.53], [5.865, 8.111, 13.56], [9.403, 7.435, 16.639]]}, "structure_after_r2SCAN": {"cell_angstrom": [10.5, 10.5, 29.0], "elements": "O Si O O Si O O O O O O O Si Si O O Si Si O O Si O O O O O O Si Si O Si Si O Si Si Si O Si O O O Si Si O O O O O Si Si O O Si Si O O O O O O Si O O O O Si O O O O Si O O O O Hf O O Hf O O O O O O O Hf O O O O O O Hf O O O O Hf O O O Hf Hf O O Hf Hf O O O O O O O O Hf O Hf O Hf Hf O Hf O Hf O Hf O Hf Hf O Hf O O Hf O Hf Hf O O Hf O Hf Ge O O Ge O Bi O O O O Bi O Ge Bi O O Ge O O O Bi O", "tags": "1110101000100111000001001001111110110001010111110001001000010100101100101222221122111122212121221122121111222111111212221222212121112121222112111111111111111111111111", "positions_angstrom": [[2.44, 5.347, 10.081], [1.931, 8.07, 11.668], [9.782, 2.208, 11.297], [10.174, 3.996, 5.047], [4.405, 2.074, 10.794], [6.128, 1.006, 5.525], [5.39, 1.418, 9.752], [4.032, 7.667, 8.148], [0.287, 7.834, 7.363], [8.171, 8.088, 7.713], [3.554, 0.931, 11.551], [9.475, 1.37, 5.438], [5.433, 10.312, 6.419], [3.599, 4.505, 9.332], [9.776, 8.497, 9.698], [8.916, 10.171, 11.503], [9.619, 8.668, 8.113], [2.504, 10.096, 6.681], [2.319, 4.42, 5.426], [2.261, 8.677, 5.879], [0.765, 8.012, 5.819], [6.924, 6.916, 9.808], [1.303, 0.606, 6.308], [10.314, 9.224, 5.208], [8.701, 7.544, 11.98], [5.412, 8.695, 6.102], [7.575, 3.194, 5.349], [2.306, 5.149, 11.687], [4.187, 9.92, 11.602], [3.41, 3.046, 10.004], [5.755, 6.264, 10.747], [8.488, 1.211, 11.241], [2.525, 1.419, 15.252], [4.936, 7.294, 6.844], [5.245, 4.228, 12.631], [10.2, 3.773, 11.186], [6.409, 2.52, 7.652], [6.594, 1.3, 8.713], [6.242, 6.45, 7.291], [10.266, 4.147, 9.623], [8.523, 5.543, 8.271], [9.558, 8.725, 11.271], [10.264, 0.127, 6.092], [7.889, 1.298, 9.711], [1.134, 4.03, 11.924], [2.971, 9.097, 12.334], [4.981, 5.245, 9.71], [4.926, 7.329, 11.595], [9.132, 2.937, 5.756], [0.816, 5.0, 5.679], [6.099, 10.469, 7.902], [2.169, 8.013, 10.074], [6.217, 2.586, 6.026], [9.75, 4.507, 8.145], [1.851, 6.584, 12.277], [9.269, 3.171, 7.36], [0.504, 5.069, 7.278], [4.152, 6.164, 5.968], [0.719, 6.55, 5.115], [4.364, 9.438, 10.071], [3.755, 4.588, 6.198], [3.666, 4.722, 12.452], [2.544, 9.824, 8.273], [3.454, 4.271, 7.762], [0.502, 8.777, 11.995], [7.463, 6.754, 8.284], [5.324, 2.844, 11.84], [7.621, 1.543, 12.586], [3.888, 0.28, 6.278], [4.923, 3.544, 5.7], [3.294, 8.7, 9.144], [9.679, 10.195, 7.555], [1.337, 4.135, 16.815], [2.47, 2.702, 21.852], [10.244, 2.693, 22.047], [3.874, 7.943, 22.342], [2.502, 0.944, 23.803], [7.754, 0.945, 23.803], [10.268, 4.486, 18.05], [3.612, 8.02, 20.179], [10.238, 6.19, 22.051], [7.748, 4.444, 23.818], [3.349, 4.461, 20.238], [5.922, 2.846, 18.16], [8.413, 9.627, 17.927], [0.902, 4.54, 19.866], [9.121, 4.44, 22.342], [2.498, 4.442, 23.812], [0.063, 0.938, 23.862], [8.754, 4.895, 19.379], [2.462, 6.187, 21.855], [5.991, 5.995, 18.062], [7.711, 6.188, 21.857], [10.051, 8.185, 18.323], [7.721, 2.704, 21.856], [10.245, 9.688, 22.043], [8.907, 0.661, 20.13], [0.56, 10.015, 18.26], [1.212, 2.692, 23.434], [7.751, 7.941, 23.808], [1.068, 8.105, 19.869], [5.31, 7.948, 23.872], [4.824, 7.74, 18.388], [3.225, 9.998, 15.926], [3.219, 2.709, 18.375], [1.434, 9.524, 15.177], [3.874, 4.444, 22.342], [6.463, 2.696, 23.439], [4.991, 9.692, 22.05], [5.855, 8.482, 16.832], [3.753, 0.771, 20.15], [8.884, 7.946, 19.987], [1.175, 0.923, 20.258], [5.92, 4.605, 20.209], [4.201, 8.887, 14.732], [0.06, 7.941, 23.867], [4.65, 4.47, 18.644], [5.314, 0.944, 23.864], [9.126, 7.939, 22.339], [5.307, 4.444, 23.871], [7.538, 9.54, 19.785], [3.88, 0.946, 22.338], [2.499, 7.941, 23.809], [6.458, 6.193, 23.442], [4.995, 2.697, 22.049], [7.184, 5.957, 19.781], [4.987, 6.196, 22.056], [2.337, 9.681, 19.746], [2.468, 9.691, 21.854], [2.013, 6.286, 19.728], [6.808, 10.126, 16.66], [7.387, 9.803, 14.667], [1.211, 9.688, 23.434], [7.822, 6.142, 14.301], [7.72, 9.691, 21.855], [1.951, 2.854, 19.87], [0.057, 4.44, 23.868], [9.131, 0.94, 22.337], [6.461, 9.693, 23.436], [3.339, 9.39, 17.923], [3.424, 6.232, 18.29], [1.207, 6.188, 23.438], [7.237, 1.682, 15.602], [4.722, 1.329, 18.39], [8.011, 0.914, 14.197], [9.71, 1.054, 14.497], [10.321, 6.172, 14.135], [9.184, 6.239, 15.527], [6.281, 7.929, 19.773], [2.691, 3.673, 15.389], [0.511, 6.394, 18.192], [6.311, 5.248, 11.922], [5.53, 3.986, 14.156], [9.095, 4.712, 11.921], [1.102, 0.482, 13.792], [4.912, 0.632, 16.528], [8.993, 6.104, 12.95], [6.521, 3.777, 16.017], [4.405, 4.148, 16.519], [6.189, 10.525, 18.74], [10.303, 0.864, 19.122], [5.55, 9.921, 12.432], [0.083, 2.458, 18.521], [9.022, 4.784, 16.46], [5.81, 8.209, 13.592], [9.236, 7.602, 16.549]]}, "run_times": ["melt and quench of 2 cells with the learned potential PET-MAD, 64 runs (166 atoms): 2,166 to 7,622 s each on 4 vCPUs (AMD EPYC, Intel Xeon).", "r²SCAN relaxation, 128 runs (166 atoms): 136 to 1,329 s each on 16 vCPUs (AMD EPYC, Intel Xeon).", "HSE06 single point, 4 runs (166 atoms): 404 to 640 s each on 16 vCPUs (AMD EPYC, Intel Xeon)."]}